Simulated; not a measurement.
{"formula": "CuCrHfS4", "space_group": "Cm", "property": "relaxed structure and formation energy", "method": {"name": "r²SCAN", "program": "dft", "known_error": "On compounds other than oxides and halides in our tests, it missed measured formation enthalpies by 0.06 eV per atom and volumes by 1.6% on average. Its competing phases and elements may have used any of our builds. Put on one zero, their energies agreed within 0.13 meV per atom in nine of ten, but about one magnetic run in fifty ended in another state."}, "notes": ["A learned potential took the relaxation's first steps, and DFT finished it. No distortion of lower symmetry was looked for, except any that an order of spins or orbitals brings, so the crystal may be unstable against one.", "The values with spin–orbit coupling rest on a further run, with no atom moved and the spins started along c. All the others leave it out.", "The hull is built from a list of measured and predicted phases of these elements, in the same method. Most of those were relaxed by a learned potential and then loosely by DFT, which in a few left the potential's cell as it was.", "In our tests the cohesive energies of 22 transition metals missed by 0.4 eV per atom on average, and a compound carries its elements' errors in proportion.", "A label such as S1 counts that element's sites, in the structure's order.", "Its gap is called direct or indirect in the zone of the magnetic cell, which is twice as large as the crystal's primitive cell and folds its bands.", "r²SCAN can choose the wrong magnetic order, or give one to a crystal that really has none."], "caution": "Some of these results are doubtful; see the notes after them.", "structure": {"cell": {"a": 12.552, "b": 3.58, "c": 6.156, "beta": 98.79}, "sites": [["Cu", "2a", 0, 0, 0], ["Cr", "2a", 0.2176, 0, 0.0652], ["Hf", "2a", 0.712, 0, 0.5598], ["S", "2a", 0.0974, 0, 0.7065], ["S", "2a", 0.3253, 0, 0.4252], ["S", "2a", 0.5968, 0, 0.1838], ["S", "2a", 0.8229, 0, 0.9456]], "relaxed_in": "r²SCAN", "before_relaxation": {"source": "a calculated one from the Alexandria database", "space_group": "Cm", "cell": {"a": 12.65, "b": 3.586, "c": 6.13, "beta": 98.53}, "sites": [["Cu", "2a", 0, 0, 0], ["Cr", "2a", 0.2171, 0, 0.0653], ["Hf", "2a", 0.7132, 0, 0.5596], ["S", "2a", 0.0984, 0, 0.706], ["S", "2a", 0.3258, 0, 0.4236], ["S", "2a", 0.5976, 0, 0.184], ["S", "2a", 0.8228, 0, 0.9479]]}}, "values": {"formation_energy_eV_per_atom": -1.201, "energy_above_hull_meV_per_atom": 53, "cohesive_energy_eV_per_atom": 4.85, "band_gap_eV": 0.98, "gap_is_direct": false, "least_direct_gap_eV": 1.09, "density_g_per_cm3": 5.13, "volume_Å3_per_atom": 19.53, "magnetic_order": "antiferromagnetic", "kind_of_order_is_decided_in_this_method": true, "net_moment_μB_per_formula_unit": 0.0, "formation_energy_with_spin_orbit_eV_per_atom": -1.2, "band_gap_with_spin_orbit_eV": 0.96, "dimensions_of_bonding": 3, "is_polar": true, "nearest_neighbours_Å": {"Cu–S": 2.2, "Cr–S": 2.41, "Hf–S": 2.5}, "neighbours": {"Cu": "4 S (1 at 2.20, 1 at 2.33 and 2 at 2.35 Å) and 1 Cr at 2.70 Å [CuS₄, with angles of 95, 99 and 121°]", "Cr": "6 S (3 at 2.41, 1 at 2.48 and 2 at 2.53 Å) and 1 Cu at 2.70 Å [CrS₆ octahedron, angles 87 to 96°]", "Hf": "6 S at 2.50 to 2.56 Å [HfS₆ octahedron, angles 86 to 93°]", "S1": "1 Cu at 2.33 Å, 1 Cr at 2.48 Å and 2 Hf at 2.55 Å", "S2": "1 Cr at 2.41 Å and 2 Hf at 2.50 Å", "S3": "2 Cu at 2.35 Å, 2 Cr at 2.53 Å and 1 Hf at 2.54 Å", "S4": "1 Cu at 2.20 Å, 2 Cr at 2.41 Å and 1 Hf at 2.56 Å"}, "shortest_distances_of_other_pairs_Å": {"Cr–Hf": 3.54, "Cu–Cu": 3.58, "Cr–Cr": 3.58, "Hf–Hf": 3.58}, "lowest_mixture_of_other_formulas": [{"formula": "Cu2Cr3HfS8", "space_group": "Pmna", "share_of_atoms": 0.667, "formation_energy_eV_per_atom": -1.072, "structure_is_by_analogy": true}, {"formula": "HfS2", "space_group": "P-3m1", "share_of_atoms": 0.286, "formation_energy_eV_per_atom": -1.804, "structure_is_from": "the Materials Project"}, {"formula": "Cu", "share_of_atoms": 0.048}], "energy_above_that_mixture_meV_per_atom": 29}, "notes_on_the_results": {"notes": ["Through its 4 S, Cu shares a face with 1 Cr, and corners with 2 Cu (Cu–S–Cu 99°), 4 Cr and 5 Hf. Through its 6 S, Cr shares a face with 1 Cu, edges with 2 Cr and 4 Hf, and corners with 4 Cu. Through its 6 S, Hf shares edges with 4 Cr and 2 Hf, and corners with 5 Cu.", "The formation energy is relative to fcc Cu, antiferromagnetic bcc Cr, hcp Hf and orthorhombic S₈.", "The crystal lies 53 meV per atom above another structure of this formula, one from the Materials Project in space group Imma. That structure has a formation energy of −1.254 eV per atom and 18.6 Å³ per atom, and is listed with 14 atoms in its primitive cell. On its own mesh of k-points, that structure's gap is 0.5 eV in r²SCAN (a full calculation may find another magnetic order, and a gap that differs by about 1 eV).", "Without a U, the gap in r²SCAN of a compound with moments on an open d shell can be several times too narrow."]}, "run_times": {"relaxation_and_ground_state": ["The learned potential PET-OMat, first guess at the structure, which DFT may not use (7 atoms): 10 s on 4 vCPUs (AMD EPYC).", "r²SCAN single point, 9 runs: from 12 s (7 atoms, 128 k-points, light settings) to 34 s (7 atoms, 288 k-points, spin-polarised) on 4 vCPUs (AMD EPYC), summing to 3.5 min.", "r²SCAN single point, 5 runs (spin-polarised): from 12 s (14 atoms, 64 k-points, light settings) to 27 s (28 atoms, 36 k-points, light settings) on 16 vCPUs (AMD EPYC), summing to 85 s.", "r²SCAN relaxation (7 atoms, 128 k-points, spin-polarised, 6 steps): 15 s on 16 vCPUs (AMD EPYC).", "r²SCAN single point with band energies, 2 runs (14 atoms, 135 k-points, spin-polarised): 24 s (bands at 34 k-points) and 41 s (bands at 96 k-points) on 16 vCPUs (AMD EPYC).", "r²SCAN single point with band energies (14 atoms, 24 k-points, bands at 11 k-points, spin-polarised): 21 s on 4 vCPUs (AMD EPYC).", "r²SCAN+SOC single point with band energies (14 atoms, 24 k-points, bands at 11 k-points): 20 s on 16 vCPUs (AMD EPYC).", "Together these used 65 vCPU-minutes."]}}